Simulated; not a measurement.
{"formula": "RbPaF6", "space_group": "Cmme", "property": "Seebeck coefficient against doping and temperature", "of": {"carriers": "holes"}, "method": {"name": "Boltzmann equation at a constant relaxation time, on HSE06's bands with spin–orbit coupling, as our own script fitted them to its levels and r²SCAN's", "program": "The DFT code and BoltzTraP2 26.3.1", "known_error": "In our only tests with gaps over 1 eV in r²SCAN, on three oxides and TiCoSb, whose gaps reach 2.2 eV, it fell short of all 14 measured coefficients, typically by a third."}, "notes": ["BoltzTraP2 interpolated the bands from 68 k-points that symmetry leaves distinct, and misses further points near the edges by about 2 meV.", "Each mass is that of one parabolic band with as many holes and the same conductivity or Seebeck coefficient.", "The values without an axis are for grains of all orientations side by side.", "While one sign of carrier conducts, the coefficient depends on how the relaxation time changes with energy, and not on its length. The second set of values has scattering in proportion to the density of states, which in doped crystals missed measurements by more, nearly always falling short, and sometimes had the wrong sign.", "Doping only moves the Fermi level in the static crystal's bands, which is crude at 10²¹ per cm³. Phonon drag and polarons are left out, and whether the crystal can be so doped or so heated isn't calculated.", "The remaining notes are on the crystal's structure and ground state.", "Few compounds of Pa have been made, so a missing competing phase is likelier than usual.", "Where empty 5f levels set the gap, that in r²SCAN+rVV10 can be far narrower than a hybrid functional's, and we haven't tested it against measurement.", "With spin–orbit coupling a gap in r²SCAN+rVV10 is usually too narrow, so it needn't be nearer the real one than the gap without."], "caution": "Some of these results are doubtful; see the notes after them.", "structure": {"cell": {"a": 7.912, "b": 10.804, "c": 6.902}, "sites": [["Rb", "4g", 0, 0.25, 0.4826], ["Pa", "4e", 0.25, 0.25, 0], ["F", "8m", 0, 0.1406, 0.0379], ["F", "16o", 0.2239, 0.1341, 0.7552]], "relaxed_in": "r²SCAN+rVV10", "starting_structure": "a calculated one from the Materials Project"}, "values": {"net_doping_per_cm3": [1e+18, 1e+19, 1e+20, 1e+21], "seebeck_coefficient_microvolt_per_K": {"300 K": [773, 575, 376, 178], "600 K": [818, 620, 421, 221], "900 K": [849, 651, 452, 254]}, "seebeck_coefficient_with_scattering_by_density_of_states_microvolt_per_K": {"300 K": [742, 543, 346, 159], "600 K": [819, 621, 422, 227], "900 K": [853, 655, 457, 259]}, "seebeck_coefficient_by_axis_microvolt_per_K": {"a": {"300 K": [786, 588, 390, 196], "600 K": [860, 663, 465, 269], "900 K": [933, 736, 538, 344]}, "b": {"300 K": [782, 584, 386, 186], "600 K": [824, 625, 427, 226], "900 K": [848, 650, 451, 252]}, "c": {"300 K": [743, 544, 346, 145], "600 K": [780, 581, 382, 179], "900 K": [801, 603, 404, 202]}}, "conductivity_over_relaxation_time_1e18_per_ohm_m_s": {"300 K": [0.0021, 0.021, 0.21, 1.9], "600 K": [0.0013, 0.013, 0.13, 1.2], "900 K": [0.001, 0.01, 0.1, 0.95]}, "conductivity_over_relaxation_time_by_axis_1e18_per_ohm_m_s": {"a": {"300 K": [0.00036, 0.0036, 0.035, 0.32], "600 K": [0.00028, 0.0028, 0.028, 0.27], "900 K": [0.00028, 0.0028, 0.028, 0.28]}, "b": {"300 K": [0.0044, 0.044, 0.44, 4.0], "600 K": [0.003, 0.03, 0.29, 2.8], "900 K": [0.0023, 0.023, 0.23, 2.2]}, "c": {"300 K": [0.0015, 0.015, 0.15, 1.2], "600 K": [0.00072, 0.0072, 0.071, 0.62], "900 K": [0.00045, 0.0045, 0.044, 0.4]}}, "fermi_level_below_the_valence_band_top_eV": {"300 K": [-0.18, -0.12, -0.06, 0.0], "600 K": [-0.41, -0.29, -0.17, -0.05], "900 K": [-0.66, -0.48, -0.3, -0.11]}, "conductivity_mass_in_electron_masses": {"300 K": [13, 13, 14, 15], "600 K": [21, 21, 22, 23], "900 K": [28, 28, 28, 30]}, "seebeck_mass_in_electron_masses": {"300 K": [8.7, 8.7, 8.6, 7.9], "600 K": [6.2, 6.2, 6.1, 5.8], "900 K": [5.2, 5.2, 5.2, 5.0]}, "highest_power_factor_over_relaxation_time_1e10_W_per_m_K2_s": {"300 K": 5.9, "600 K": 6.0, "900 K": 6.1}, "doping_at_that_power_factor_per_cm3": {"300 K": 9e+20, "600 K": 1e+21, "900 K": 1e+21}, "seebeck_coefficient_at_that_power_factor_microvolt_per_K": {"300 K": 188, "600 K": 221, "900 K": 254}, "gap_of_these_bands_eV": 6.15}, "ground_state": {"method": "r²SCAN+rVV10", "program": "dft", "energy_above_hull_meV_per_atom": 123, "magnetic_order": "none"}, "notes_on_the_results": {"notes": ["The holes are so heavy that they may hop rather than move in bands, which the calculation assumes.", "The bands are r²SCAN's, corrected by a fit to HSE06's own levels at 38 k-points. Near the edges the fit misses a point that is left out of it by about 6 meV, on average.", "The bands have a gap of 6.15 eV, against a gap of 4.41 eV in r²SCAN with spin–orbit coupling. HSE06 places f bands only roughly, so these results would be unreliable if the narrow f bands of Pa lay near a band edge, which this calculation doesn't tell.", "Within 0.3 eV of their top, the valence bands have maxima at the zone-boundary point k = (0, 1, 0) (one valley) and at a point near k = (0, 0.3, 0) (2 valleys, 0.28 eV lower). Here k is in the reciprocal axes of the conventional cell. Valleys with a barrier of under 15 meV between them count as one.", "The highest power factor is sought among the dopings of 10¹⁷ to 10²¹ per cm³ that give the coefficient the carriers' own sign, and leave the Fermi level within 0.5 eV of the gap. At 600 and 900 K it is still rising at one of those limits.", "The remaining notes are on the crystal's structure and ground state.", "The crystal lies 123 meV per atom above another structure of this formula, one from our own calculations in space group Cmme too but with its atoms arranged differently."]}, "run_times": {"this_property": ["r²SCAN single point, 2 runs (16 atoms): 17 s (36 k-points) and 31 s (144 k-points) on 4 vCPUs (AMD EPYC).", "r²SCAN single point with band energies (16 atoms, 36 k-points, bands at 56 k-points): 11 s on 16 vCPUs (AMD EPYC).", "r²SCAN single point with band energies (16 atoms, 36 k-points, bands at 16 k-points): 14 s on 4 vCPUs (AMD EPYC).", "r²SCAN+SOC single point with band energies, 4 runs (16 atoms, 36 k-points): from 9 s (bands at 8 k-points) to 24 s (bands at 68 k-points) on 16 vCPUs (AMD EPYC), summing to 59 s.", "Gaussian-process model of a hybrid's correction to the bands, 3 runs: 1 to 2 s each on 4 vCPUs (AMD EPYC), summing to 5 s.", "HSE06+SOC single point with band energies, 3 runs (16 atoms, 3×3×3 k-mesh, light settings): from 10 min (bands at 12 k-points) to 12 min (bands at 9 k-points) on 32 vCPUs (Intel Xeon), summing to 34 min.", "BoltzTraP2, band interpolation and Boltzmann transport (16 atoms, 27 bands, 68 irreducible k-points): 5 s on 4 vCPUs (AMD EPYC).", "BoltzTraP2, band interpolation and search for valleys (16 atoms, 27 bands, 68 irreducible k-points): 2 s on 4 vCPUs (AMD EPYC).", "Together these used 18 vCPU-hours."]}}